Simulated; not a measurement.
{"material": "Ba₀.₅Sr₀.₅TiO₃/KTa₀.₂₅Sb₀.₇₅O₃ on Ba₀.₅Sr₀.₅TiO₃(001)", "family": "junctions of perovskite oxides", "design": {"substrate": "Ba0.5Sr0.5TiO3", "face": "001", "first": "Ba0.5Sr0.5TiO3", "second": "KTa0.25Sb0.75O3"}, "junction": "Ba₀.₅Sr₀.₅TiO₃/KTa₀.₂₅Sb₀.₇₅O₃ on Ba₀.₅Sr₀.₅TiO₃(001)", "structure": "perovskite", "substrate": "Ba₀.₅Sr₀.₅TiO₃", "face": "(001)", "method": {"program": "dft", "version": "0.2.0 for most permittivities and relaxations of superlattices", "settings": "PAW at 520 eV. Each layer is relaxed in r²SCAN as a strained bulk crystal. Its band edges are those of a dielectric-dependent hybrid, which is PBE0 with its share of exact exchange set once to the inverse of the layer's electronic permittivity in r²SCAN. r²SCAN adds the shifts from a finer k-mesh and from spin–orbit coupling. The potentials at the atoms of an r²SCAN superlattice line up the two layers, whose middles are held while the interfaces relax, and the barriers are the mean of its two interfaces'."}, "check_against_measurements": {"summary": "The barrier for holes was compared with five measured junctions (Schafranek et al., 2011; Treske et al., 2015; Baniecki et al., 2017; Kim et al., 2019; Hoffmann et al., 2026), which are too few for a verdict. Two of the five are photoemission values that their authors think 0.3 and 0.4 eV too small, and two more junctions were left out since laboratories disagree. Its mean error was 0.58 eV in a value, more than the measured values' mean size of 0.34 eV, and 0.43 eV in a change between two junctions, which beats predicting no change (0.73 eV) only through one of the five. Two barriers calculated as 1.1 eV were measured as 0.16 and 0.30 eV, and one calculated as −0.54 eV as 0.15 eV. HSE06, which hadn't been chosen beforehand, did better on the same five, with 0.37 eV in a value and 0.16 eV in a change. The barrier for electrons did worse than predicting no change, with a mean error of 1.2 eV on six junctions, whose values were derived from valence offsets and gaps, or from tunnelling fits that their authors call underestimates (Kim et al., 2017 and 2019; Cho et al., 2021). Alloys and the gaps are unchecked.", "properties": {"barrier for holes": {"bar": "missed, with too few cases, an error in a change of 0.43 eV, against a bar of 0.35 and 0.73 for predicting no change, and an error in a value of 0.58 eV, against a bar of 0.17", "least_change_taken_as_resolved": "0.75 eV"}}, "failed": {"barrier for electrons": "an error in a change of 0.83 eV, against a bar of 0.13 and 0.27 for predicting no change"}}, "warnings": "An alloy is one small ordered cell, the interfaces are undoped, and the atoms don't vibrate. Whether a layer could be grown, or would relax its strain, separate or take another structure, is untested. Each bulk layer keeps a centre of inversion, so a ferroelectric is calculated unpolarised. The superlattice's free planes can polarise. In five junctions with a titanate, barring their moves in the plane changed the r²SCAN line-up by up to 0.05 eV. Relaxed in the DFT code's r²SCAN, eleven alloys' lattice constants lay from 0.1% below to 0.8% above the interpolated ones, so an alloy's strains can be out by that much. Two B cations in equal amounts are in rock-salt order, whose gap may be far from a random alloy's. The layers share an AO plane at one interface and a BO₂ plane at the other, and the barriers are the mean of the two. Those planes leave no charge even where the cations' valences differ, so any electron gas is left out.", "definitions": "The barrier for electrons is the second layer's conduction edge less the first's, and that for holes is the first's valence edge less the second's. Of the four methods, the last is the result, and the only one that the check against measurements speaks of. The substrate only sets the lattice in the plane. Strain is positive under tension, against a lattice that in an alloy is interpolated linearly between calculated ones.", "barriers_from_the_first_layer_into_the_second_eV": {"r²SCAN": {"electrons": -0.816, "holes": 0.231}, "HSE06": {"electrons": -1.035, "holes": 0.386}, "dielectric-dependent hybrid": {"electrons": -0.815, "holes": 0.789}, "that hybrid with spin–orbit coupling": {"electrons": -0.797, "holes": 0.796}}, "calculated_alignment": "staggered (type II)", "layers": [{"material": "Ba₀.₅Sr₀.₅TiO₃", "is_an_ordered_model_of_an_alloy": true, "strains_along_the_cell_vectors_in_the_plane_percent": [0.0, 0.0], "principal_strains_in_the_plane_percent": [-0.0, -0.0], "strain_along_the_growth_percent": -0.02, "mean_bonds_A": {"Ti–O": 1.975}, "mean_B_O_B_angles_degrees": {"in the plane": 178.2, "across the plane": 180.0}, "electronic_permittivity_r2scan": 5.85, "share_of_exact_exchange": 0.171, "orbitals_of_the_edges_r2scan": {"valence": {"O 2p": 0.999}, "conduction": {"Ti 3d": 0.999}}, "gap_eV": {"r²SCAN": 2.213, "HSE06": 3.275, "dielectric-dependent hybrid": 3.302, "that hybrid with spin–orbit coupling": 3.286}, "structure_before_relaxing_A": {"symbols": ["O", "O", "O", "O", "O", "O", "O", "O", "O", "O", "O", "O", "Ti", "Ti", "Ti", "Ti", "Ba", "Sr", "Ba", "Sr"], "cell": [[5.586, 0.0, 0.0], [0.0, 5.586, 0.0], [0.0, 0.0, 7.9]], "positions": [[1.25685, 1.53615, -0.197495], [4.04985, 1.25685, 0.197495], [1.53615, 4.32915, -0.197495], [4.32915, 4.04985, 0.197495], [0.279307, 0.0, 1.975], [2.513693, 2.793, 1.975], [1.25685, 1.53615, 4.147495], [4.04985, 1.25685, 3.752505], [1.53615, 4.32915, 4.147495], [4.32915, 4.04985, 3.752505], [-0.279307, 0.0, 5.925], [3.072307, 2.793, 5.925], [0.0, 0.0, 0.0], [2.793, 2.793, 0.0], [0.0, 0.0, 3.95], [2.793, 2.793, 3.95], [2.793, 0.0, 1.975], [0.0, 2.793, 1.975], [2.793, 0.0, 5.925], [0.0, 2.793, 5.925]]}, "structure_after_relaxing_A": {"symbols": ["O", "O", "O", "O", "O", "O", "O", "O", "O", "O", "O", "O", "Ti", "Ti", "Ti", "Ti", "Ba", "Sr", "Ba", "Sr"], "cell": [[5.586, 0.0, 0.0], [0.0, 5.586, 0.0], [0.0, 0.0, 7.898296]], "positions": [[1.375028, 1.418006, 7.898141], [4.211375, 1.418339, 0.000289], [1.374625, 4.167661, 7.898007], [4.210972, 4.167994, 0.000155], [0.000126, -0.000227, 1.974574], [2.79262, 2.793185, 1.974574], [1.375028, 1.418006, 3.949303], [4.211375, 1.418339, 3.948859], [1.374625, 4.167661, 3.949437], [4.210972, 4.167994, 3.948993], [5.585874, 0.000227, 5.923722], [2.79338, 2.792815, 5.923722], [-0.0, -0.0, 0.0], [2.793, 2.793, 0.0], [-0.0, -0.0, 3.949148], [2.793, 2.793, 3.949148], [2.792958, -7.7e-05, 1.974574], [1.8e-05, 2.792976, 1.974574], [2.793042, 7.7e-05, 5.923722], [-1.8e-05, 2.793024, 5.923722]]}}, {"material": "KTa₀.₂₅Sb₀.₇₅O₃", "is_an_ordered_model_of_an_alloy": true, "strains_along_the_cell_vectors_in_the_plane_percent": [-0.53, -0.53], "principal_strains_in_the_plane_percent": [-0.53, -0.53], "strain_along_the_growth_percent": 0.05, "mean_bonds_A": {"Ta–O": 1.981, "Sb–O": 1.978}, "mean_B_O_B_angles_degrees": {"in the plane": 180.0, "across the plane": 180.0}, "electronic_permittivity_r2scan": 4.15, "share_of_exact_exchange": 0.241, "orbitals_of_the_edges_r2scan": {"valence": {"O 2p": 1.0}, "conduction": {"O 2s": 0.203, "O 2p": 0.224, "Ta 6s": 0.033, "Ta 5d": 0.006, "Sb 5s": 0.516, "K 4s": 0.012}}, "gap_eV": {"r²SCAN": 1.628, "HSE06": 2.626, "dielectric-dependent hybrid": 3.276, "that hybrid with spin–orbit coupling": 3.285}, "structure_before_relaxing_A": {"symbols": ["O", "O", "O", "O", "O", "O", "O", "O", "O", "O", "O", "O", "Ta", "Sb", "Sb", "Sb", "K", "K", "K", "K"], "cell": [[5.586, 0.0, 0.0], [0.0, 5.586, 0.0], [0.0, 0.0, 7.967564]], "positions": [[1.25685, 1.53615, -0.199195], [4.04985, 1.25685, 0.199195], [1.53615, 4.32915, -0.199195], [4.32915, 4.04985, 0.199195], [0.279292, 0.0, 1.991891], [2.513708, 2.793, 1.991891], [1.25685, 1.53615, 4.182977], [4.04985, 1.25685, 3.784587], [1.53615, 4.32915, 4.182977], [4.32915, 4.04985, 3.784587], [-0.279292, 0.0, 5.975673], [3.072292, 2.793, 5.975673], [0.0, 0.0, 0.0], [2.793, 2.793, 0.0], [0.0, 0.0, 3.983782], [2.793, 2.793, 3.983782], [2.793, 0.0, 1.991891], [0.0, 2.793, 1.991891], [2.793, 0.0, 5.975673], [0.0, 2.793, 5.975673]]}, "structure_after_relaxing_A": {"symbols": ["O", "O", "O", "O", "O", "O", "O", "O", "O", "O", "O", "O", "Ta", "Sb", "Sb", "Sb", "K", "K", "K", "K"], "cell": [[5.586, 0.0, 0.0], [-0.0, 5.586, 0.0], [-0.0, 3e-06, 7.94621]], "positions": [[1.397792, 1.397762, 7.946186], [4.188251, 1.3978, 2.1e-05], [1.397749, 4.188203, 7.94619], [4.188208, 4.188241, 2.4e-05], [1.6e-05, 4e-06, 1.989962], [2.792925, 2.792999, 1.991276], [1.396765, 1.397227, 3.973136], [4.188771, 1.396764, 3.973079], [1.397228, 4.189239, 3.973131], [4.189234, 4.188776, 3.973075], [5.585984, -1e-06, 5.956248], [2.793075, 2.793004, 5.954934], [0.0, -0.0, -0.0], [2.793, 2.793, -0.0], [-0.0, 2e-06, 3.973105], [2.793, 2.793002, 3.973105], [2.792991, -0.0, 1.9967], [-3.8e-05, 2.793003, 1.996718], [2.793008, 4e-06, 5.94951], [3.8e-05, 2.793, 5.949492]]}}], "superlattice": {"thicknesses_A": {"Ba₀.₅Sr₀.₅TiO₃": 21.7, "KTa₀.₂₅Sb₀.₇₅O₃": 25.8}, "atoms_held": [1, 3, 6, 8, 11, 14, 17, 20, 23, 26, 29, 31, 34, 36, 39, 42, 45, 48, 51, 53, 56, 59, 63, 66, 70, 73, 76, 79, 82, 85, 89, 92, 95, 98, 102, 105, 108, 111, 115, 118], "structure_before_relaxing_A": {"symbols": ["O", "O", "O", "O", "O", "O", "O", "O", "O", "O", "O", "O", "O", "O", "O", "O", "O", "O", "O", "O", "O", "O", "O", "O", "O", "O", "O", "O", "O", "O", "O", "O", "O", "Ti", "Ti", "Ti", "Ti", "Ti", "Ti", "Ti", "Ti", "Ti", "Ti", "Ti", "Ba", "Ba", "Ba", "Sr", "Sr", "Sr", "Ba", "Ba", "Sr", "Sr", "Sr", "O", "O", "O", "O", "O", "O", "O", "O", "O", "O", "O", "O", "O", "O", "O", "O", "O", "O", "O", "O", "O", "O", "O", "O", "O", "O", "O", "O", "O", "O", "O", "O", "O", "O", "O", "O", "O", "O", "O", "Ta", "Ta", "Ta", "Sb", "Sb", "Sb", "Sb", "Sb", "Sb", "Sb", "Sb", "Sb", "Sb", "K", "K", "K", "K", "K", "K", "K", "K", "K", "K", "K", "K", "K"], "cell": [[5.586, 0.0, 0.0], [0.0, 5.586, 0.0], [0.0, 1e-05, 47.545496]], "positions": [[1.375028, 1.418016, 47.545342], [1.375028, 1.418006, 7.898141], [1.375028, 1.418006, 15.796437], [4.211375, 1.418339, 7.898585], [4.211375, 1.418339, 15.796881], [1.374625, 4.167671, 47.545208], [1.374625, 4.167661, 7.898007], [1.374625, 4.167661, 15.796303], [4.210972, 4.167994, 7.898451], [4.210972, 4.167994, 15.796747], [0.000126, 5.585773, 1.974574], [0.000126, 5.585773, 9.87287], [0.000126, 5.585773, 17.771166], [2.79262, 2.793185, 1.974574], [2.79262, 2.793185, 9.87287], [2.79262, 2.793185, 17.771166], [1.375028, 1.418006, 3.949303], [1.375028, 1.418006, 11.847599], [1.375028, 1.418006, 19.745895], [4.211375, 1.418339, 3.948859], [4.211375, 1.418339, 11.847155], [4.211375, 1.418339, 19.745451], [1.374625, 4.167661, 3.949437], [1.374625, 4.167661, 11.847733], [1.374625, 4.167661, 19.746029], [4.210972, 4.167994, 3.948993], [4.210972, 4.167994, 11.847289], [4.210972, 4.167994, 19.745585], [5.585874, 0.000227, 5.923722], [5.585874, 0.000227, 13.822018], [2.79338, 2.792815, 5.923722], [2.79338, 2.792815, 13.822018], [2.79338, 2.792815, 21.720314], [0.0, 0.0, -0.0], [0.0, 5.586, 7.898296], [0.0, 5.586, 15.796592], [2.793, 2.793, 7.898296], [2.793, 2.793, 15.796592], [0.0, 5.586, 3.949148], [0.0, 5.586, 11.847444], [0.0, 5.586, 19.74574], [2.793, 2.793, 3.949148], [2.793, 2.793, 11.847444], [2.793, 2.793, 19.74574], [2.792958, 5.585923, 1.974574], [2.792958, 5.585923, 9.87287], [2.792958, 5.585923, 17.771166], [1.8e-05, 2.792976, 1.974574], [1.8e-05, 2.792976, 9.87287], [1.8e-05, 2.792976, 17.771166], [2.793042, 7.7e-05, 5.923722], [2.793042, 7.7e-05, 13.822018], [5.585982, 2.793024, 5.923722], [5.585982, 2.793024, 13.822018], [5.585982, 2.793024, 21.720314], [1.397792, 1.39776, 23.706842], [1.397792, 1.397763, 31.653052], [1.397792, 1.397766, 39.599262], [4.188251, 1.397801, 23.706887], [4.188251, 1.397804, 31.653097], [4.188251, 1.397807, 39.599307], [4.188251, 1.3978, 2.1e-05], [1.397749, 4.188201, 23.706846], [1.397749, 4.188204, 31.653056], [1.397749, 4.188207, 39.599266], [4.188208, 4.188242, 23.70689], [4.188208, 4.188245, 31.6531], [4.188208, 4.188248, 39.59931], [4.188208, 4.188241, 2.4e-05], [1.6e-05, 5.586005, 25.696828], [1.6e-05, 8e-06, 33.643038], [1.6e-05, 1.1e-05, 41.589248], [2.792925, 2.793, 25.698142], [2.792925, 2.793003, 33.644352], [2.792925, 2.793006, 41.590562], [1.396765, 1.397228, 27.680002], [1.396765, 1.397231, 35.626212], [1.396765, 1.397234, 43.572422], [4.188771, 1.396765, 27.679945], [4.188771, 1.396768, 35.626155], [4.188771, 1.396771, 43.572365], [1.397228, 4.18924, 27.679997], [1.397228, 4.189243, 35.626207], [1.397228, 4.189246, 43.572417], [4.189234, 4.188777, 27.679941], [4.189234, 4.18878, 35.626151], [4.189234, 4.188783, 43.572361], [5.585984, 5.585997, 21.716904], [5.585984, 5.586, 29.663114], [5.585984, 5.586003, 37.609324], [5.585984, 5.586006, 45.555534], [2.793075, 2.793005, 29.6618], [2.793075, 2.793008, 37.60801], [2.793075, 2.793011, 45.55422], [0.0, 5.586001, 23.706866], [0.0, 5.586004, 31.653076], [0.0, 5.586007, 39.599286], [2.793, 2.793001, 23.706866], [2.793, 2.793004, 31.653076], [2.793, 2.793007, 39.599286], [2.793, 2.793, -0.0], [0.0, 5.586003, 27.679971], [0.0, 5.586006, 35.626181], [0.0, 9e-06, 43.572391], [2.793, 2.793003, 27.679971], [2.793, 2.793006, 35.626181], [2.793, 2.793009, 43.572391], [2.792991, 5.586001, 25.703566], [2.792991, 5.586004, 33.649776], [2.792991, 5.586007, 41.595986], [5.585962, 2.793004, 25.703584], [5.585962, 2.793007, 33.649794], [5.585962, 2.79301, 41.596004], [2.793008, 5.586002, 21.710166], [2.793008, 5.586005, 29.656376], [2.793008, 8e-06, 37.602586], [2.793008, 1.1e-05, 45.548796], [3.8e-05, 2.793001, 29.656358], [3.8e-05, 2.793004, 37.602568], [3.8e-05, 2.793007, 45.548778]]}, "structure_after_relaxing_A": {"symbols": ["O", "O", "O", "O", "O", "O", "O", "O", "O", "O", "O", "O", "O", "O", "O", "O", "O", "O", "O", "O", "O", "O", "O", "O", "O", "O", "O", "O", "O", "O", "O", "O", "O", "Ti", "Ti", "Ti", "Ti", "Ti", "Ti", "Ti", "Ti", "Ti", "Ti", "Ti", "Ba", "Ba", "Ba", "Sr", "Sr", "Sr", "Ba", "Ba", "Sr", "Sr", "Sr", "O", "O", "O", "O", "O", "O", "O", "O", "O", "O", "O", "O", "O", "O", "O", "O", "O", "O", "O", "O", "O", "O", "O", "O", "O", "O", "O", "O", "O", "O", "O", "O", "O", "O", "O", "O", "O", "O", "O", "Ta", "Ta", "Ta", "Sb", "Sb", "Sb", "Sb", "Sb", "Sb", "Sb", "Sb", "Sb", "Sb", "K", "K", "K", "K", "K", "K", "K", "K", "K", "K", "K", "K", "K"], "cell": [[5.586, 0.0, 0.0], [0.0, 5.586, 0.0], [0.0, 1e-05, 47.545496]], "positions": [[1.378122, 1.405258, 47.592329], [1.375028, 1.418006, 7.898141], [1.375293, 1.417513, 15.796238], [4.211375, 1.418339, 7.898585], [4.210384, 1.418297, 15.796475], [1.377719, 4.180429, 47.592195], [1.374625, 4.167661, 7.898007], [1.37489, 4.168154, 15.796104], [4.210972, 4.167994, 7.898451], [4.209981, 4.168036, 15.796341], [0.000321, 5.585773, 1.991026], [0.000126, 5.585773, 9.87287], [-0.000397, 5.585773, 17.76922], [2.793, 2.793185, 1.960832], [2.79262, 2.793185, 9.87287], [2.792247, 2.793185, 17.778208], [1.378287, 1.423198, 3.957331], [1.375028, 1.418006, 11.847599], [1.360449, 1.428431, 19.730994], [4.207561, 1.423719, 3.957183], [4.211375, 1.418339, 11.847155], [4.224828, 1.428722, 19.73092], [1.377884, 4.162469, 3.957465], [1.374625, 4.167661, 11.847733], [1.360046, 4.157236, 19.731128], [4.207158, 4.162614, 3.957317], [4.210972, 4.167994, 11.847289], [4.224425, 4.157611, 19.731054], [5.585862, 0.000227, 5.934132], [5.585874, 0.000227, 13.822018], [2.793191, 2.792815, 5.916505], [2.79338, 2.792815, 13.822018], [2.792291, 2.792815, 21.734863], [0.000562, -0.0, -0.088111], [0.0, 5.586, 7.898296], [0.000634, 5.586, 15.793037], [2.793, 2.793, 7.898296], [2.793784, 2.793, 15.798611], [0.001377, 5.586, 3.916946], [0.0, 5.586, 11.847444], [-0.001339, 5.586, 19.719566], [2.794497, 2.793, 3.988086], [2.793, 2.793, 11.847444], [2.791566, 2.793, 19.7409], [2.793556, 5.585923, 1.99485], [2.792958, 5.585923, 9.87287], [2.792448, 5.585923, 17.796486], [0.000631, 2.792976, 1.998791], [1.8e-05, 2.792976, 9.87287], [-0.000239, 2.792976, 17.767974], [2.793285, 7.7e-05, 5.928035], [2.793042, 7.7e-05, 13.822018], [5.586387, 2.793024, 5.928609], [5.585982, 2.793024, 13.822018], [5.584968, 2.793024, 21.567788], [1.378413, 1.417285, 23.674019], [1.397792, 1.397763, 31.653052], [1.398116, 1.397786, 39.597157], [4.205945, 1.417161, 23.674047], [4.188251, 1.397804, 31.653097], [4.188528, 1.397882, 39.597242], [4.209394, 1.405627, 0.047163], [1.37837, 4.168676, 23.674023], [1.397749, 4.188204, 31.653056], [1.398073, 4.188187, 39.597161], [4.205902, 4.168882, 23.67405], [4.188208, 4.188245, 31.6531], [4.188485, 4.188173, 39.597245], [4.209351, 4.180414, 0.047166], [-0.000552, 5.586005, 25.700224], [1.6e-05, 8e-06, 33.643038], [0.000393, 1.1e-05, 41.58884], [2.792312, 2.793, 25.685869], [2.792925, 2.793003, 33.644352], [2.793284, 2.793006, 41.582178], [1.398868, 1.398596, 27.675433], [1.396765, 1.397231, 35.626212], [1.398795, 1.397514, 43.568005], [4.185646, 1.397987, 27.675428], [4.188771, 1.396768, 35.626155], [4.188014, 1.397318, 43.567756], [1.399331, 4.187872, 27.675428], [1.397228, 4.189243, 35.626207], [1.399258, 4.188966, 43.568], [4.186109, 4.187555, 27.675424], [4.189234, 4.18878, 35.626151], [4.188477, 4.188236, 43.567752], [5.585115, 5.585997, 21.74477], [5.58581, 5.586, 29.658541], [5.585984, 5.586003, 37.609324], [5.586352, 5.586006, 45.55713], [2.792677, 2.793005, 29.662535], [2.793075, 2.793008, 37.60801], [2.793795, 2.793011, 45.536278], [-0.000822, 5.586001, 23.682575], [0.0, 5.586004, 31.653076], [0.000304, 5.586007, 39.601001], [2.79217, 2.793001, 23.699954], [2.793, 2.793004, 31.653076], [2.793273, 2.793007, 39.595261], [2.793559, 2.793, -0.041091], [-0.000427, 5.586003, 27.674755], [0.0, 5.586006, 35.626181], [0.000471, 5.586009, 43.57516], [2.792517, 2.793003, 27.680526], [2.793, 2.793006, 35.626181], [2.793539, 2.793009, 43.556642], [2.792443, 5.586001, 25.69609], [2.792991, 5.586004, 33.649776], [2.793397, 5.586007, 41.593976], [5.585195, 2.793004, 25.708235], [5.585962, 2.793007, 33.649794], [5.586363, 2.79301, 41.59434], [2.792352, 5.586002, 21.632599], [2.792652, 5.586005, 29.655287], [2.793008, 8e-06, 37.602586], [2.793595, 1.1e-05, 45.563217], [-0.000271, 2.793001, 29.655405], [3.8e-05, 2.793004, 37.602568], [0.000619, 2.793007, 45.565231]]}}, "run_times": ["r²SCAN relaxation of a strained layer in the DFT code, 4 runs (20 atoms): 30 to 92 s each on 16 vCPUs (Intel Xeon).", "r²SCAN bands and permittivity of a strained layer in the DFT code (20 atoms): 57 s on 16 vCPUs (AMD EPYC).", "r²SCAN, HSE06, dielectric-dependent hybrid and spin–orbit levels of a strained layer in the DFT code, 2 runs (20 atoms): 173 to 221 s each on 16 vCPUs (AMD EPYC, Intel Xeon).", "r²SCAN bands and permittivity of a strained layer in the DFT code (20 atoms): 893 s on 16 vCPUs (Intel Xeon).", "r²SCAN relaxation of the superlattice (120 atoms): 267 s on 16 vCPUs (Intel Xeon)."]}